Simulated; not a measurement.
{"formula": "K2H2Po", "space_group": "C2/c", "property": "refractive index and optical absorption", "method": {"name": "r²SCAN+rVV10 by independent particles, moved to HSE06's gap, without excitons, local fields, phonons or spin–orbit coupling", "program": "dft", "known_error": "In our tests on 54 crystals with direct gaps over 1.2 eV, it missed the refractive index measured below the gap by 3% on average, while Abbe numbers were about a quarter too high, and absorption near the edge was often only half the measured."}, "notes": ["The onsets share the error of HSE06's gap. We have no test against measurement on compounds of Po or At, and in our tests on 56 of Tl, Pb or Bi, HSE06 without spin–orbit coupling missed the measured gap by 0.5 eV on average, and was usually too wide.", "Coordinates of k are in the reciprocal axes of the conventional cell.", "The remaining notes are on the crystal's structure and ground state.", "Nearly all the compounds of Po from which the hull is built are copies of like elements' compounds, so a missing competing phase is likelier than usual.", "Without spin–orbit coupling, the gap in r²SCAN+rVV10 of a compound of Pb, Bi or Po can be far wider than the real one, as it is in PbTe and Bi₂Te₃.", "With spin–orbit coupling a gap in r²SCAN+rVV10 is usually too narrow, so it needn't be nearer the real one than the gap without."], "caution": "Some of these results are doubtful; see the notes after them.", "values": {"refractive_index_at_long_wavelengths": 1.97, "electronic_permittivity": 3.89, "refractive_index_at_589_nm": 2.1, "refractive_index_at_589_nm_by_polarisation": {"at 33° from a": 2.07, "along b": 2.12, "at 53° from c": 2.13}, "birefringence_at_long_wavelengths": 0.042, "birefringence_at_589_nm": 0.058, "abbe_number": 9.5, "onset_of_direct_absorption_at_1_per_μm_eV": 3.68, "onset_above_band_gap_eV": 0.03, "onset_of_direct_absorption_at_10_per_μm_eV": 3.76, "direct_absorption_at_589_nm_per_μm": 0, "efficiency_of_an_ideal_solar_cell_0.5_μm_thick_by_direct_absorption_percent": 0.6}, "structure": {"cell": {"a": 10.311, "b": 5.829, "c": 10.137, "beta": 110.58}, "sites": [["K", "8f", 0.1273, 0.2341, 0.1272], ["H", "8f", 0.223, 0.2942, 0.4822], ["Po", "4e", 0, 0.7302, 0.25]], "relaxed_in": "r²SCAN+rVV10", "starting_structure": "a guess, made by putting other elements into another crystal's structure, with its cell estimated from like compounds, by learned potentials and a fit to DFT's volumes"}, "ground_state": {"method": "r²SCAN+rVV10", "program": "dft", "energy_above_hull_meV_per_atom": 0, "magnetic_order": "none"}, "notes_on_the_results": {"notes": ["Every transition is moved up by 0.32 eV, which makes the least direct gap 3.67 eV, as in HSE06. The band gap in HSE06 is 3.64 eV, and without phonons nothing is absorbed between the two.", "The transition across r²SCAN+rVV10's least direct gap, at the zone-boundary point k = (1, 0, 0), is allowed: its Kane energy 2|p|²/m is 5.10 eV, as a mean over polarisations. That is summed over the 2 transitions within about 0.03 eV of the lowest.", "The polarisations' onsets lie close together: their spread, from where one reaches 1 per μm to where all do, is 0.07 eV.", "Up to 11 eV, the mean ε₂, smoothed by 0.1 eV, has peaks of 7.2 at 4.0 eV and 7.9 at 5.1 eV.", "Spin–orbit coupling, which is left out, narrows the least direct gap by 0.61 eV, and may move the onsets by as much. A solar cell's efficiency could be far from this one."]}, "run_times": {"this_property": ["HSE06 single point with band energies (10 atoms, 24 k-points, bands at 5 k-points): 21 s on 16 vCPUs (Intel Xeon).", "r²SCAN+rVV10 single point with independent-particle optics, 2 runs (10 atoms, 64 k-points): 36 s (1 k-point for the optics, 22 empty bands) and 8.5 min (51 empty bands, k·p interpolation between the k-points) on 4 vCPUs (Intel Xeon).", "Together these used 42 vCPU-minutes."]}}